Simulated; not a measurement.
{"formula": "CdCrO4", "space_group": "C2/m", "property": "band gap", "method": {"name": "HSE06, without phonons or spin–orbit coupling, but for the values that name the coupling", "program": "dft", "known_error": "We have no test on chromates, and in our tests on 35 oxides of other early transition metals with wide gaps, HSE06 lay 1.0 eV above the measured edge of absorption on average."}, "notes": ["The chromate ion also absorbs light below this gap, by an excitation within the ion, so the gap is no edge of absorption.", "Coordinates of k are in the reciprocal axes of the conventional cell.", "The remaining notes are on the crystal's structure and ground state.", "A real form can lie above another if it is made at high pressure or temperature. DFT can also misrank two forms, as r²SCAN puts rutile above anatase, and hcp Co above bcc."], "structure": {"cell": {"a": 10.423, "b": 9.696, "c": 7.078, "beta": 101.68}, "sites": [["Cd", "4g", 0, 0.1871, 0], ["Cd", "4i", 0.2115, 0, 0.3721], ["Cr", "4h", 0, 0.2547, 0.5], ["Cr", "4i", 0.2731, 0, 0.915], ["O", "4i", 0.1455, 0, 0.0373], ["O", "4i", 0.214, 0, 0.6859], ["O", "8j", 0.0448, 0.1583, 0.328], ["O", "8j", 0.1231, 0.3483, 0.5997], ["O", "8j", 0.1421, 0.3619, 0.0243]], "relaxed_in": "r²SCAN", "starting_structure": "a calculated one from the Materials Project"}, "values": {"band_gap_eV": 3.77, "gap_type": "indirect", "valence_top_at": "zone-boundary point k = (1, 0, −0.5)", "conduction_bottom_at": "Γ", "least_direct_gap_eV": 3.85, "least_direct_gap_at": "zone-boundary point k = (1, 0, −0.5)", "band_gap_with_spin_orbit_eV": 3.77}, "ground_state": {"method": "r²SCAN", "program": "dft", "energy_above_hull_meV_per_atom": 15, "band_gap_eV": 2.68, "magnetic_order": "none"}, "notes_on_the_results": {"notes": ["Spin–orbit coupling doesn't change the gap in r²SCAN on this structure, and so is taken not to change HSE06's.", "The remaining notes are on the crystal's structure and ground state.", "The crystal lies 15 meV per atom above another structure of this formula, one from the Materials Project in space group Cmcm."]}, "run_times": {"this_property": ["HSE06 single point (24 atoms, 32 k-points): 33 s on 16 vCPUs (AMD EPYC).", "r²SCAN+SOC single point with band energies (24 atoms, 30 k-points, with a search for the band edges over many further k-points): 30 s on 16 vCPUs (AMD EPYC).", "Together these used 17 vCPU-minutes.", "Of these, the runs added for a study of the band edges with spin–orbit coupling (methods run: r²SCAN+SOC) used 8.0 vCPU-minutes.", "A calculation may also rest on runs that weren't added for it."]}}